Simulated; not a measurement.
{"formula": "CaPt3P", "space_group": "I4mm", "property": "optical response and colour of a metal", "method": {"name": "r²SCAN", "program": "dft", "known_error": "In our tests on 21 metals, its reflectance near 633 nm missed the measured one by 4 percentage points in the median, but by 19 to 28 in copper, TiN and AuAl₂, and in an earlier test by 38 in VN."}, "notes": ["The spectrum is that of independent particles, without local fields or spin–orbit coupling. The free electrons' damping isn't calculated, but taken as 0.1 eV. The transitions between bands are smeared by 0.1 eV, and their lifetimes, which would smooth peaks and dips, are left out.", "A reflectance is a flat surface's at normal incidence, and the colour is that of its mirror reflection in daylight. They and ε are means over polarisations. The film is free-standing and has that mean ε, and the sunlight is AM1.5G. The sphere is far smaller than the wavelength, and a value for a range is a mean over photon energy. The dip is the lowest clear local minimum from 390 to 750 nm, and its place is only rough.", "The lowest plasmon is taken as the first energy at which ε₁ rises through zero with an ε₂ under 2, or under 5 if that zero is sharp. The strongest peak of energy loss can lie far higher. Over 8 eV ε₁ often grazes zero, so the plasmon can be many eV wide, and another zero could have counted. Its energy hasn't been tested against measurement."], "caution": "The crystal's structure or ground state is in some doubt; see the notes after the results.", "structure": {"cell": {"a": 4.011, "c": 10.824}, "sites": [["Ca", "2a", 0, 0, 0], ["Pt", "2a", 0, 0, 0.4219], ["Pt", "4b", 0, 0.5, 0.2408], ["P", "2a", 0, 0, 0.6257]], "relaxed_in": "r²SCAN", "starting_structure": "a calculated one from the Alexandria database"}, "values": {"unscreened_plasma_energy_of_free_electrons_eV": 3.88, "least_unscreened_plasma_energy_over_polarisations_eV": 3.44, "polarisation_of_plasmon_and_onset": "along c", "lowest_plasmon_eV": 15.08, "interband_onset_eV": null, "reflectance_percent": {"450 nm": 52, "550 nm": 50, "633 nm": 57, "650 nm": 58}, "permittivity_at_633_nm": {"ε1": -2.9, "ε2": 21}, "dip_in_reflectance": {"wavelength_nm": 500, "reflectance_percent": 44}, "interband_ε2": {"0.5 eV": 48, "0.75 eV": 31, "1 eV": 21, "1.25 eV": 23, "1.5 eV": 26, "2 eV": 20, "3 eV": 15, "5 eV": 5.8}, "plasmonic_quality_−ε1/ε2_at_633_nm": 0.14, "colour_CIELAB": {"L*": 77, "a*": 8, "b*": 0, "C*": 8}, "sunlight_absorbed_by_an_opaque_piece_percent": 44, "daylight_through_a_10_nm_film_percent": 28, "width_of_hyperbolic_range_eV": 0.0, "absorption_of_a_small_sphere_in_water_um2_per_um3": {"400 to 700 nm": 15, "700 to 1350 nm": 5.2}, "mean_interband_ε2_from_800_to_2500_nm": 27}, "ground_state": {"method": "r²SCAN", "program": "dft", "energy_above_hull_meV_per_atom": 20, "magnetic_order": "none"}, "notes_on_the_results": {"notes": ["The free electrons' plasma energy is 3.88 eV (3.4 across c and 4.6 along c). The plasmon is given for light polarised along c, where the crystal conducts best. That polarisation's ε₁ first rises through zero at 1.21 eV, but with an ε₂ of 15 that is too damped to count as a plasmon. The lowest zero that is sharp, or has little loss, is the plasmon at 15.08 eV.", "Up to 8 eV, the mean ε₂ of the transitions between bands has a local peak of 19 at 2.8 eV. For light polarised along c, the ε₂ of the transitions between bands is already over 1 at 0.3 eV, the lowest energy that is looked at, so no onset is given. A clear window, in which it stays under 1 just above the plasmon, is looked for only where the plasmon lies under 5 eV.", "At 633 nm, by axis, ε is −5.3 + 21i across c and 1.8 + 20i along c. Depending on the polarisation, it reflects 60% across c and 52% along c, a contrast of 8 points.", "Between 0.5 and 5 eV, a small sphere of it in water absorbs with its most prominent peak at 2.32 eV, where its cross-section for each volume is 17 μm² per μm³ and ε is 0.09 + 12i for the polarisation that absorbs most. By 5 eV that cross-section has risen further, to 64. The sphere's plasmon needs ε₁ near −3.5 and a small ε₂.", "From 4.40 eV to 5.52 eV, ε₁ is negative for one polarisation and positive for another, and that is the widest of several such stretches. But to count as hyperbolic it has to be larger in size than ε₂ in both, and no such range is 0.05 eV wide. Within that stretch it comes nearest at 4.72 eV, where ε is −1.1 + 6.4i across c and 1.7 + 5.1i along c.", "The remaining notes are on the crystal's structure and ground state.", "The crystal lies 20 meV per atom above another structure of this formula, one built by analogy with a form of EuPt₃P, in space group P4/nmm."]}, "run_times": {"this_property": ["r²SCAN single point with independent-particle optics (5 atoms, 800 k-points, 400-point k-mesh for the optics, 83 bands, k·p interpolation between the k-points): 81 s on 4 vCPUs (Intel Xeon)."]}}